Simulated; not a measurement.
{"formula": "Sc4RhPd2In", "space_group": "R-3m", "property": "relaxed structure and formation energy", "method": {"name": "r²SCAN", "program": "dft", "known_error": "On alloys and other crystals with few anions or none in our tests, it missed measured formation enthalpies by 0.05 eV per atom and volumes by 1.5% on average. Its competing phases and elements may have used any of our builds. Put on one zero, their energies agreed within 0.13 meV per atom in nine of ten, but about one magnetic run in fifty ended in another state."}, "notes": ["A learned potential took the relaxation's first steps, and DFT finished it. No distortion of lower symmetry was looked for, except any that an order of spins or orbitals brings, so the crystal may be unstable against one.", "The hull is built from a list of measured and predicted phases of these elements, in the same method. Most of those were relaxed by a learned potential and then loosely by DFT, which in a few left the potential's cell as it was.", "In our tests the cohesive energies of 22 transition metals missed by 0.4 eV per atom on average, and a compound carries its elements' errors in proportion.", "The states at the Fermi level are averaged over about 0.1 eV.", "A label such as Sc1 counts that element's sites, in the structure's order.", "Our list of phases has no other structure of this formula, so none was compared."], "structure": {"cell": {"a": 4.731, "c": 23.113}, "sites": [["Sc", "6c", 0, 0, 0.1156], ["Sc", "6c", 0, 0, 0.3683], ["Rh", "3a", 0, 0, 0], ["Pd", "6c", 0, 0, 0.2448], ["In", "3b", 0, 0, 0.5]], "relaxed_in": "r²SCAN", "before_relaxation": {"source": "a calculated one from the Alexandria database", "space_group": "R-3m", "cell": {"a": 4.75, "c": 23.246}, "sites": [["Sc", "6c", 0, 0, 0.1158], ["Sc", "6c", 0, 0, 0.3684], ["Rh", "3a", 0, 0, 0], ["Pd", "6c", 0, 0, 0.2446], ["In", "3b", 0, 0, 0.5]]}}, "values": {"formation_energy_eV_per_atom": -0.832, "energy_above_hull_meV_per_atom": 41, "cohesive_energy_eV_per_atom": 4.85, "band_gap_eV": 0.0, "states_at_fermi_level_per_eV_per_atom": 0.42, "unenhanced_sommerfeld_coefficient_mJ_per_K2_per_mol_of_atoms": 0.99, "density_g_per_cm3": 6.79, "volume_Å3_per_atom": 18.67, "magnetic_order": "none", "dimensions_of_bonding": 3, "is_polar": false, "nearest_neighbours_Å": {"Sc–Rh": 2.67, "Sc–Pd": 2.8, "Sc–In": 2.98}, "neighbours": {"Sc1": "1 Rh at 2.67 Å, 4 Pd (3 at 2.80 and 1 at 2.99 Å), 3 In at 2.98 Å and 6 Sc (3 at 3.31 and 3 at 3.61 Å)", "Sc2": "3 Rh at 2.85 Å, 4 Pd (1 at 2.85 and 3 at 3.00 Å), 1 In at 3.04 Å and 6 Sc (3 at 3.17 and 3 at 3.31 Å)", "Rh": "8 Sc (2 at 2.67 and 6 at 2.85 Å) [cube]", "Pd": "8 Sc at 2.80 to 3.00 Å and 3 In at 3.27 Å", "In": "8 Sc (6 at 2.98 and 2 at 3.04 Å) and 6 Pd at 3.27 Å"}, "shortest_distances_of_other_pairs_Å": {"Rh–Pd": 3.41}, "lowest_mixture_of_other_formulas": [{"formula": "ScPd", "space_group": "Pm-3m", "share_of_atoms": 0.4, "formation_energy_eV_per_atom": -0.908, "structure_is_from": "the Materials Project"}, {"formula": "Sc5Pd2In4", "space_group": "Pbam", "share_of_atoms": 0.275, "formation_energy_eV_per_atom": -0.746, "structure_is_by_analogy": true}, {"formula": "ScRh", "space_group": "Pm-3m", "share_of_atoms": 0.25, "formation_energy_eV_per_atom": -1.075, "structure_is_from": "the Materials Project"}, {"formula": "Sc2In", "space_group": "P6_3/mmc", "share_of_atoms": 0.075, "formation_energy_eV_per_atom": -0.477, "structure_is_from": "the Materials Project"}], "energy_above_that_mixture_meV_per_atom": 41}, "notes_on_the_results": {"notes": ["The formation energy is relative to hcp Sc (ferromagnetic in r²SCAN, unlike the real metal; the moments lower that metal by about 40 meV per Sc atom), fcc Rh, fcc Pd (ferromagnetic in r²SCAN, unlike the real metal; the moments lower that metal by about 10 meV per Pd atom) and tetragonal In.", "No lower state came from starting with parallel spins."]}, "run_times": {"relaxation_and_ground_state": ["The learned potential PET-MAD, first guess at the structure, which DFT may not use (8 atoms): 15 s on 4 vCPUs (AMD EPYC).", "r²SCAN single point, 5 runs (8 atoms): from 9 s (256 k-points, spin-polarised, light settings) to 22 s (784 k-points) on 4 vCPUs (AMD EPYC), summing to 68 s.", "r²SCAN relaxation (8 atoms, 256 k-points, 6 steps): 22 s on 4 vCPUs (AMD EPYC).", "r²SCAN single point with band energies (8 atoms, 338 k-points, bands at 154 k-points): 10 s on 16 vCPUs (AMD EPYC).", "Together these used 9.7 vCPU-minutes."]}}